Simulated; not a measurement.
{"formula": "Ni2Pt", "space_group": "Cmcm", "property": "optical response and colour of a metal", "method": {"name": "r²SCAN", "program": "dft", "known_error": "In our tests on 21 metals, its reflectance near 633 nm missed the measured one by 4 percentage points in the median, but by 19 to 28 in copper, TiN and AuAl₂, and in an earlier test by 38 in VN."}, "notes": ["The spectrum is that of independent particles, without local fields or spin–orbit coupling. The free electrons' damping isn't calculated, but taken as 0.1 eV. The transitions between bands are smeared by 0.1 eV, and their lifetimes, which would smooth peaks and dips, are left out.", "A reflectance is a flat surface's at normal incidence, and the colour is that of its mirror reflection in daylight. They and ε are means over polarisations. The film is free-standing and has that mean ε, and the sunlight is AM1.5G. The sphere is far smaller than the wavelength, and a value for a range is a mean over photon energy.", "These are the figures of the magnetic order that is given, and can change much with that order. The plasma energy and colour can be far off if the moments are false.", "The lowest plasmon is taken as the first energy at which ε₁ rises through zero with an ε₂ under 2, or under 5 if that zero is sharp.", "The remaining notes are on the crystal's structure and ground state.", "r²SCAN can give a metal moments that are too large, or that the real one lacks, and can choose the wrong order."], "structure": {"cell": {"a": 3.616, "b": 11.018, "c": 3.703}, "sites": [["Ni", "4c", 0, 0.0881, 0.25], ["Ni", "4c", 0, 0.749, 0.25], ["Pt", "4c", 0, 0.4113, 0.25]], "relaxed_in": "r²SCAN", "starting_structure": "a calculated one from the Alexandria database"}, "values": {"unscreened_plasma_energy_of_free_electrons_eV": 5.86, "least_unscreened_plasma_energy_over_polarisations_eV": 5.64, "polarisation_of_plasmon_and_onset": "none, as they are those of the mean ε", "lowest_plasmon_eV": null, "interband_onset_eV": null, "reflectance_percent": {"450 nm": 69, "550 nm": 69, "633 nm": 71, "650 nm": 71}, "permittivity_at_633_nm": {"ε1": -16, "ε2": 24}, "interband_ε2": {"0.5 eV": 94, "0.75 eV": 51, "1 eV": 43, "1.25 eV": 39, "1.5 eV": 35, "2 eV": 23, "3 eV": 10, "5 eV": 5.2}, "plasmonic_quality_−ε1/ε2_at_633_nm": 0.66, "colour_CIELAB": {"L*": 87, "a*": 1, "b*": 1, "C*": 1}, "sunlight_absorbed_by_an_opaque_piece_percent": 27, "daylight_through_a_10_nm_film_percent": 18, "width_of_hyperbolic_range_eV": 0.0, "absorption_of_a_small_sphere_in_water_um2_per_um3": {"400 to 700 nm": 13, "700 to 1350 nm": 3.1}, "mean_interband_ε2_from_800_to_2500_nm": 47}, "ground_state": {"method": "r²SCAN", "program": "dft", "energy_above_hull_meV_per_atom": 7, "magnetic_order": "ferromagnetic"}, "notes_on_the_results": {"notes": ["The free electrons' plasma energy is 5.86 eV (6.2 along a, 5.6 along b and 5.7 along c). The mean ε₁ first rises through zero at 8.90 eV, but with an ε₂ of 3.1 that is too damped to count as a plasmon. With such a loss a zero counts only if its width is under a fifth of its energy, and this one's width is more than that energy. The mean ε has no plasmon up to 24 eV.", "The mean ε₂ of the transitions between bands is already over 1 at 0.3 eV, the lowest energy that is looked at, so no onset is given.", "The absorption of a small sphere of it in water has no strong, clear peak between 0.5 and 5 eV, but rises to 100 μm² per μm³ by 5 eV. The sphere's plasmon needs ε₁ near −3.5 and a small ε₂.", "From 6.45 eV to 6.76 eV, ε₁ is negative for one polarisation and positive for another. But to count as hyperbolic it has to be larger in size than ε₂ in both, and no such range is 0.05 eV wide. Within that stretch it comes nearest at 6.56 eV, where ε is −0.55 + 4.4i along a, −0.51 + 4.2i along b and 0.10 + 4.3i along c."]}, "run_times": {"this_property": ["r²SCAN single point with independent-particle optics (6 atoms, 1,200 k-points, 55 empty bands, spin-polarised): 56 min on 4 vCPUs (AMD EPYC)."]}}